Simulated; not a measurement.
{"formula": "InCrSe2", "space_group": "R3m", "property": "orbital make-up of the electronic states", "method": {"name": "r²SCAN, with Löwdin's projections of the states", "program": "our DFT code", "known_error": "In our tests on 61 crystals, our DFT code and VASP agreed within 0.05 eV on a centre and 1 point on a share nine times in ten, but another choice of orbitals often changes a share by 10 to 60% of itself, and typically moves a centre by 0.1 eV, or by 0.3 for an early metal's d and 0.7 for a metal's p."}, "notes": ["Our DFT code projects the states on free atoms' orbitals, made orthogonal by Löwdin's method, and our own script averages over energy, so counts and shares are approximate.", "A shell's centre is the mean energy of the middle 80% of its filled states, over all its element's atoms, and its marks are the means around their 10% and 90% points. Its count includes its share of the bonds, so a formally empty shell has one too.", "Energies are from the Fermi level, and states are counted down to −17 eV. A shell may have gaps between its marks, so its centre is a mean and needn't be a level. Weight in a distant band can pull a mark far out, and the centre too.", "Densities of states are of both spins, and are converged to about 5%, except beside narrow peaks and in dips. Those at the Fermi level are averaged over about 0.1 eV, so beside a steep edge they take in its tail.", "The rest of the states lies in shells that aren't named, such as most elements' outer s, or in no orbital, as between the atoms. Most metals' empty p shells aren't projected on, so their neighbours' counts and shares take in part of that weight.", "These states are calculated without spin–orbit coupling, which would split In 5p and Se 4p.", "The remaining notes are on the crystal's structure and ground state.", "Without a U, r²SCAN can turn an insulating sulfide or selenide with moments into a metal, as r²SCAN did GaV₄S₈ in our tests, though most such metals had no gap in HSE06 either.", "r²SCAN can give a metal moments that are too large, or that the real one lacks, and can choose the wrong order."], "structure": {"cell": {"a": 3.75, "c": 22.505}, "sites": [["In", "3a", 0, 0, 0], ["Cr", "3a", 0, 0, 0.1659], ["Se", "3a", 0, 0, 0.5596], ["Se", "3a", 0, 0, 0.7707]], "relaxed_in": "r²SCAN", "starting_structure": "a calculated one from the Alexandria database"}, "values": {"filled_shells": {"In 5s": {"electrons_per_atom": 1.7, "centre_eV": -4.01, "lower_mark_eV": -6.7, "upper_mark_eV": -1.3}, "In 5p": {"electrons_per_atom": 1.1, "centre_eV": null, "lower_mark_eV": null, "upper_mark_eV": -1.8}, "Cr 3d": {"electrons_per_atom": 4.7, "centre_eV": -2.63, "lower_mark_eV": -5.1, "upper_mark_eV": -1.4}, "Se 4p": {"electrons_per_atom": 4.6, "centre_eV": -3.42, "lower_mark_eV": -5.6, "upper_mark_eV": -1.4}}, "states_at_the_fermi_level_per_eV_per_atom": 0.15, "mean_states_per_eV_per_atom_in_ranges_from_the_fermi_level": {"−1.5 to 0 eV": 0.35, "−0.3 to 0 eV": 0.12, "0 to 0.3 eV": 0.2, "0 to 1.5 eV": 0.42}, "shares_at_the_fermi_level_percent": {"Se 4p": 31, "In 5p": 30, "Cr 3d": 26, "In 5s": 7, "the rest": 6}, "states_at_the_fermi_level_per_eV_per_atom_of_its_element": {"In 5s": 0.04, "In 5p": 0.18, "Cr 3d": 0.15, "Se 4p": 0.09}}, "ground_state": {"method": "r²SCAN", "program": "our DFT code", "energy_above_hull_meV_per_atom": 65, "magnetic_order": "ferromagnetic"}, "notes_on_the_results": {"notes": ["Part of In 5p lies far down, among the s bands, which pull its lower mark down to −13.6 eV, and can pull its centre too, which comes out at −5.45 eV, so neither is given as a value.", "Within 1.5 eV of the Fermi level the density of states, per eV and atom and averaged over about 0.1 eV, is highest (0.96) at −1.40 eV. Within 1.5 eV of the Fermi level it is lowest (0.11) at −0.20 eV."]}, "run_times": {"this_property": ["Our DFT code, r²SCAN single point with density of states (4 atoms, 11×11×11 k-mesh, 20×20×20 k-mesh for the density of states, spin-polarised): 41 s on 16 vCPUs (AMD EPYC)."]}}